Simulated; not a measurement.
{"formula": "AlCl2F", "space_group": "Immm", "property": "band gap", "method": {"name": "HSE06, without phonons or spin–orbit coupling, but for the values that name the coupling", "program": "dft"}, "notes": ["HSE06's band edges were sought on its k-mesh, at points where the ground state's bands lie at or near their edges, and where its own levels pointed to a narrower gap. So a place that symmetry doesn't fix is usually taken from those bands, and is only rough.", "Coordinates of k are in the reciprocal axes of the conventional cell."], "values": {"band_gap_eV": 6.9, "gap_type": "indirect", "valence_top_at": "near k = (0.44, 0, 1)", "conduction_bottom_at": "Γ", "least_direct_gap_eV": 6.94, "least_direct_gap_at": "near k = (0.46, 0, 1)", "band_gap_with_spin_orbit_eV": 6.9}, "structure": {"cell": {"a": 3.335, "b": 3.627, "c": 11.883}, "sites": [["Al", "2a", 0, 0, 0], ["Cl", "4j", 0.5, 0, 0.1351], ["F", "2d", 0.5, 0, 0.5]], "relaxed_in": "r²SCAN+rVV10", "starting_structure": "a calculated one, made by putting other elements into a structure from the Materials Project or the Crystallography Open Database and relaxing it with the learned potential PET-OMat"}, "ground_state": {"method": "r²SCAN+rVV10", "program": "dft", "energy_above_hull_meV_per_atom": 22, "band_gap_eV": 6.09, "magnetic_order": "none"}, "notes_on_the_results": {"notes": ["Spin–orbit coupling doesn't change the gap in r²SCAN on this structure, and so is taken not to change HSE06's."], "on_the_method": {"known_error": "In our tests on 19 halides to which it gave over 6 eV, HSE06 was 2 eV narrower than the measured gap on average."}}, "run_times": {"this_property": ["HSE06 single point with band energies (4 atoms, 72 k-points, bands at 2 k-points): 5 s on 16 vCPUs (AMD EPYC).", "r²SCAN single point, 2 runs (4 atoms): 4 s (147 k-points) and 7 s (576 k-points) on 4 vCPUs (AMD EPYC).", "r²SCAN single point with band energies, 2 runs (4 atoms, 147 k-points): 5 s (bands at 25 k-points) and 8 s (bands at 145 k-points) on 4 vCPUs (AMD EPYC).", "r²SCAN+SOC single point with band energies (4 atoms, 147 k-points, with a search for the band edges over many further k-points): 16 s on 4 vCPUs (AMD EPYC).", "Together these used 4.0 vCPU-minutes.", "Of these, the runs added for a study of the band edges with spin–orbit coupling (methods run: r²SCAN, r²SCAN+SOC) used 2.7 vCPU-minutes.", "A calculation may also rest on runs that weren't added for it."]}}